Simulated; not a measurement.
{"formula": "FeO(OH)", "space_group": "Pmn2_1", "property": "altermagnetism and spin splitting", "method": {"name": "r²SCAN+U (U = 2.5 eV on Fe)", "program": "dft", "known_error": "Its classing of a given order agreed with a second analysis for all 137 antiferromagnets in our tests, and r²SCAN overstated the largest splitting by 40% in the one metal that we set against photoemission (Yang et al., arXiv:2405.12575)."}, "notes": ["The remaining notes are on the crystal's structure and ground state.", "The measured crystal that matches it was made under high pressure, and may be only metastable at normal pressure.", "A real form can lie above another if it is made at high pressure or temperature. DFT can also misrank two forms, as r²SCAN puts rutile above anatase, and hcp Co above bcc.", "In our tests on oxides, the gap in r²SCAN with a U missed measured ones by 0.5 eV on average, and was about as often too wide as too narrow.", "r²SCAN+U can choose the wrong magnetic order, or give one to a crystal that really has none."], "values": {"is_altermagnet": true, "largest_spin_moment_within_a_sphere_μB": 3.91, "wave_type": "d", "mean_splitting_in_the_top_1_eV_of_filled_states_eV": 0.089, "mean_splitting_in_the_bottom_1_eV_of_empty_states_eV": 0.015, "largest_splitting_in_those_filled_states_eV": 0.44, "is_clearly_below_other_sorts_of_order": true, "best_other_order_less_best_altermagnet_meV_per_magnetic_atom": 38}, "measured": ["Measured on FeOOH (goethite, Pnma): ordered moment 3.8 μB (for Fe).", "Measured on FeHO2 (Pnma): ordered moment 3.8 μB (powder, for Fe, quoted from Bocquet and Kennedy).", "Measured on FeO(OH) (α (goethite), Pnma): ordered moment 4 μB (for Fe)."], "structure": {"cell": {"a": 3.011, "b": 4.457, "c": 4.967}, "sites": [["Fe", "2a", 0, 0.2197, 0], ["O", "2a", 0, 0.0068, 0.3399], ["O", "2a", 0, 0.4955, 0.6447], ["H", "2a", 0, 0.3199, 0.5202]], "relaxed_in": "r²SCAN+U (U = 2.5 eV on Fe)", "starting_structure": "a measured one from the Crystallography Open Database"}, "ground_state": {"method": "r²SCAN+U", "program": "dft", "energy_above_hull_meV_per_atom": 6, "magnetic_order": "antiferromagnetic"}, "notes_on_the_results": {"notes": ["In the calculated order, spins are parallel out to 3.01 Å, and opposed in all of the Fe–Fe pairs at 3.50 Å and in all at 3.83 Å. The real crystal's pattern can be another.", "It is an altermagnet, of d-wave type. No translation or inversion takes one spin's atoms to the other's, but a twofold screw rotation does. So the two spins' bands are split, with a sign that changes across two surfaces through Γ. Of the orders that were searched, the best that isn't an altermagnet lies 38 meV per Fe higher. That compares the best order of each sort on the structure and k-points of the search's rougher runs, and so leaves out what each gains by relaxing. An order that alternates from cell to cell is no altermagnet. For each of the 7 distinct ways to double the cell, the one that is most like this order was also run, with no atom moved from this order's own relaxed structure. The lowest of those, which alternates across the (010) planes, lies 39 meV per Fe higher. The energy that is given for the best other order counts the lowest of the doubled cells too.", "The splittings leave out spin–orbit coupling, and are between each band and the same band of the other spin at its k-point. A mean splitting is over a mesh of 1,009 k-points that is skewed to keep off the planes where symmetry allows no splitting. The largest splitting found in the top 1 eV of the filled states is 0.44 eV, between −1.28 and −0.84 eV from the valence top, at a point near k = (0.32, 0.2, 0.27). Bands are paired in order of energy, which understates a splitting where they cross. Here k is in the reciprocal axes of the conventional cell.", "The remaining notes are on the crystal's structure and ground state.", "The crystal lies 6 meV per atom above another structure of this formula, a measured one (COD 2211652) in space group Pnma."]}, "run_times": {"this_property": ["r²SCAN+U single point with band energies (8 atoms, 540 k-points, bands at 504 k-points, spin-polarised): 15 s on 16 vCPUs (AMD EPYC).", "r²SCAN+U single point, 2 runs (spin-polarised): 15 s (8 atoms, 384 k-points) and 17 s (16 atoms, 192 k-points) on 4 vCPUs (AMD EPYC).", "r²SCAN+U single point, 6 runs (16 atoms, 192 k-points, spin-polarised): 9 to 12 s each on 16 vCPUs (AMD EPYC), summing to 62 s.", "Together these used 23 vCPU-minutes."]}}